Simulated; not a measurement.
{"reaction": "La(NEtMe)3 → La(NEtMe)2 + NEtMe", "what": "Loss of NEtMe from tris(ethylmethylamido)lanthanum as a radical, in the gas", "ligands": {"NEtMe": "ethylmethylamido"}, "about": "Each species is calculated as one uncharged molecule in vacuum, in its lowest form found, whatever its form in a real solid, liquid or vapour. Molecules are chosen to fill series, and some have never been made.", "series": ["Loss of NEtMe from M(NEtMe)3 as a radical, in the gas", "Loss of X from LaX3 as a radical, in the gas", "Loss of NEtMe from La(NEtMe)Z2 as a radical, in the gas"], "method": {"program": "The DFT code, in Gaussian basis sets, with all electrons and scalar relativity (X2C).", "structures": "Shapes, conformers and spins were searched with the learned potential OrbMol-v2. The lowest few of each spin were then relaxed in PBE0-D3(BJ), which also gave the harmonic vibrations. That used x2c-TZVPPall on C and H, and the energies' basis on other atoms.", "energies": "Single points on those structures, each with a search for lower electronic states, in x2c-TZVPPall (quadruple zeta from K on) with added diffuse functions, and with no counterpoise correction. Open shells are unrestricted, and so is a singlet where that lowers it. Each species has the spin that is lowest in ωB97M-V, which is the main method. ωB97M(2) is a double hybrid. Its second-order term can fail badly for a partly filled d shell, above all in the first row.", "CCSD(T)": "On restricted Hartree–Fock orbitals, in x2c-TZVPPall, plus MP2's change on going to x2c-QZVPPall with added diffuse functions. Hf to Hg instead have cc-pwCVTZ-PP and cc-pwCVQZ-PP, with core potentials. The valence is correlated, with any shells just under it, and the rest is frozen. It isn't extrapolated to a complete basis.", "thermal_terms": "An ideal gas at 1 bar, of rigid rotors with PBE0-D3(BJ)'s unscaled harmonic vibrations. The entropy of modes under about 100 cm⁻¹ is damped by Grimme's formula. Only one conformer counts, so entropies and free energies of floppy molecules are rough. All the methods share these terms, and the spin–orbit shift.", "charges_and_bond_orders": "Intrinsic charges and spin populations come from the DFT code's own form of intrinsic atomic orbitals, and bond orders are Wiberg–Mayer indices in similar orbitals.", "spin_orbit_coupling": "Its shift is that of self-consistent two-component PBE0, in a triple-zeta basis with spin–orbit core potentials on heavy atoms. A light degenerate radical has its first-order lowering instead, and a free F, Cl or Br atom has its hydride's shift plus that lowering (an atom's from the DFT code's built-in PBE atom)."}, "check_against_measurements": "This reaction counts as unchecked, as the check had too few cases like it. On 30 measured transition metals' bond enthalpies (nearly all to F, Cl or methyl, and none of them to Zr or Hf), ωB97M-V is off by a mean of 18 kJ/mol (4.8%), and passes the marks that were set beforehand.", "check_of_the_search": "Of 139 random reactions that were searched again, with 2.5 times the effort and other random starts, 0 of 263 species and 2 of 32 saddles came out over 4 kJ/mol lower. The largest fall in a barrier was 41 kJ/mol (13%). The reaction enthalpies moved by a mean of 0.1 kJ/mol (0.04%). That leaves out 1 whose repeat hadn't ended.", "products_less_reactants": {"enthalpy_at_298_K_kJ_per_mol": {"ωB97M-V": 340.3, "PBE0-D3(BJ)": 319.1, "r²SCAN-D4": 313.1, "ωB97M(2)": 328.8, "CCSD(T)": 332.9}, "agreement": "The 5 values agree on its sign. They span 27 kJ/mol, or 8% of ωB97M-V's.", "its_parts_kJ_per_mol": {"ωB97M-V electronic energy": 345.9, "spin–orbit shift": 0.1, "PBE0-D3(BJ) zero-point energy": -6.1, "heating to 298 K": 0.3}, "PBE0-D3(BJ)_entropy_at_298_K_J_per_mol_K": 200, "ωB97M-V_Gibbs_energy_at_1_bar_kJ_per_mol": {"298 K": 281, "500 K": 238, "700 K": 197}, "D3(BJ)_dispersion's_part_of_PBE0's_value_kJ_per_mol": 22.6}, "the_broken_bond_in_PBE0-D3(BJ)": {"ligand": "NEtMe", "distances_Å": {"La–N": 2.285}, "bond_order": 0.94, "relaxed_force_constant_N_per_m": 172, "ligand's_intrinsic_charge_e": -0.36, "ligand's_Bader_charge_e": -0.67, "electronic_energy_to_part_the_unrelaxed_fragments_kJ_per_mol": 336, "their_relaxation_afterwards_kJ_per_mol": {"the rest": -10, "the ligand": -3}}, "ceilings_on_the_rate": {"method": "A rough ceiling, as no path was searched: the equilibrium constant, times the rate at which the two products would rejoin if every collision of hard spheres 5 Å across did so, and at most kT/h. A barrier to rejoining, a change of spin or the need to line up makes the real rate lower, perhaps by powers of ten. It's the forward rate alone, in the high-pressure limit, so a small molecule at a reactor's pressure can be far slower, and a surface far faster. The rates aren't checked against measurements, and an error of 10 kJ/mol changes one 8-fold at 300 °C. The methods share their entropies, whose error can be tenfold too, and isn't in the spread.", "200 °C": {"log10_of_the_rate_per_s": {"ωB97M-V": -17.2, "PBE0-D3(BJ)": -14.8, "r²SCAN-D4": -14.2, "ωB97M(2)": -15.9, "CCSD(T)": -16.4}, "spread_across_methods_in_powers_of_ten": 3.0, "in_ωB97M-V": {"set_by": "the products' parting", "ΔH_kJ_per_mol": 338, "log10_of_the_prefactor_of_exp(−ΔH/RT)_per_s": 20.2}}, "300 °C": {"log10_of_the_rate_per_s": {"ωB97M-V": -10.6, "PBE0-D3(BJ)": -8.7, "r²SCAN-D4": -8.1, "ωB97M(2)": -9.6, "CCSD(T)": -9.9}, "spread_across_methods_in_powers_of_ten": 2.5, "in_ωB97M-V": {"set_by": "the products' parting", "ΔH_kJ_per_mol": 337, "log10_of_the_prefactor_of_exp(−ΔH/RT)_per_s": 20.1}}, "400 °C": {"log10_of_the_rate_per_s": {"ωB97M-V": -6.0, "PBE0-D3(BJ)": -4.4, "r²SCAN-D4": -3.9, "ωB97M(2)": -5.1, "CCSD(T)": -5.4}, "spread_across_methods_in_powers_of_ten": 2.1, "in_ωB97M-V": {"set_by": "the products' parting", "ΔH_kJ_per_mol": 336, "log10_of_the_prefactor_of_exp(−ΔH/RT)_per_s": 20.0}}}, "species": [{"species": "La(NEtMe)3", "name": "tris(ethylmethylamido)lanthanum", "formula": "C9H24LaN3", "spin": "singlet", "starts_relaxed": {"by the learned potential": 56, "by DFT, until clearly higher": 2}, "in_PBE0-D3(BJ)": {"bonds_to_the_centre": [{"ligand": "NEtMe", "count": 2, "distances_Å": {"La–N": 2.285}, "bond_order": 0.94, "relaxed_force_constant_N_per_m": 172, "ligand's_intrinsic_charge_e": -0.36}, {"ligand": "NEtMe", "count": 1, "distances_Å": {"La–N": 2.275}, "bond_order": 0.97, "relaxed_force_constant_N_per_m": 181, "ligand's_intrinsic_charge_e": -0.34}], "angles_degrees": {"N–La–N": [110, 113, 114]}, "centre's_charge_e": {"intrinsic": 1.05, "Bader": 1.98}, "dipole_moment_D": 2.89, "highest_filled_level_eV": -5.24, "orbital_gap_eV": 4.15, "zero_point_energy_kJ_per_mol": 855.2, "entropy_at_298_K_J_per_mol_K": 615, "strongest_harmonic_infrared_bands_[cm⁻¹,km/mol]": [[1254, 219], [2918, 414], [2927, 304], [2934, 441], [2965, 268]], "atoms_Å": "La 0.000 0.000 0.000; C -2.298 0.456 2.276; C -2.614 -0.931 1.738; N -1.799 -1.271 0.606; C -2.180 -2.536 0.040; H -2.918 0.696 3.140; H -1.255 0.544 2.604; H -2.497 1.225 1.519; H -3.687 -0.964 1.474; H -2.495 -1.663 2.557; H -3.224 -2.543 -0.317; H -1.545 -2.791 -0.814; H -2.091 -3.364 0.763; C 3.278 -0.691 -1.612; C 2.136 -1.087 -2.526; N 0.855 -0.750 -1.970; C -0.217 -1.089 -2.867; H 3.169 -1.149 -0.626; H 4.238 -1.003 -2.026; H 3.311 0.392 -1.475; H 2.276 -0.597 -3.506; H 2.197 -2.170 -2.734; H -0.245 -2.161 -3.123; H -1.199 -0.859 -2.420; H -0.172 -0.536 -3.819; C 1.021 -1.645 3.151; C 1.874 -0.417 2.901; N 1.557 0.214 1.651; C 2.456 1.293 1.353; H -0.043 -1.397 3.171; H 1.172 -2.389 2.365; H 1.272 -2.110 4.106; H 1.754 0.286 3.745; H 2.938 -0.715 2.923; H 2.426 2.103 2.101; H 2.209 1.762 0.384; H 3.507 0.973 1.267"}}, {"species": "La(NEtMe)2", "name": "bis(ethylmethylamido)lanthanum", "formula": "C6H16LaN2", "spin": "doublet", "⟨S²⟩_in_ωB97M-V": 0.75, "starts_relaxed": {"by the learned potential": 32, "by DFT, until clearly higher": 3}, "in_PBE0-D3(BJ)": {"bonds_to_the_centre": [{"ligand": "NEtMe", "count": 2, "distances_Å": {"La–N": 2.215}, "bond_order": 1.09, "relaxed_force_constant_N_per_m": 214, "ligand's_intrinsic_charge_e": -0.28}], "angles_degrees": {"N–La–N": [122]}, "centre's_charge_e": {"intrinsic": 0.55, "Bader": 1.3}, "centre's_intrinsic_spin_population": 1.0, "dipole_moment_D": 0.58, "highest_filled_level_eV": -3.28, "orbital_gap_eV": 1.96, "zero_point_energy_kJ_per_mol": 571.5, "entropy_at_298_K_J_per_mol_K": 501, "strongest_harmonic_infrared_bands_[cm⁻¹,km/mol]": [[887, 109], [2946, 149], [2960, 116], [2988, 264], [3122, 108]], "atoms_Å": "La 0.000 0.000 0.000; C -0.938 -0.121 4.284; C -1.328 -0.865 3.014; N -0.301 -0.902 2.001; C 0.806 -1.764 2.330; H -0.083 -0.585 4.778; H -0.671 0.913 4.054; H -1.766 -0.112 4.997; H -2.217 -0.389 2.588; H -1.632 -1.891 3.278; H 0.490 -2.803 2.506; H 1.379 -1.437 3.207; H 1.534 -1.800 1.500; C -2.836 2.060 1.091; C -2.273 2.564 -0.220; N -1.174 1.760 -0.684; C -0.650 2.236 -1.938; H -3.222 1.042 0.984; H -3.657 2.691 1.434; H -2.071 2.056 1.873; H -1.955 3.613 -0.099; H -3.078 2.586 -0.974; H -1.390 2.198 -2.751; H -0.276 3.269 -1.879; H 0.205 1.623 -2.273"}}, {"species": "NEtMe", "name": "ethylmethylaminyl radical", "formula": "C3H8N", "smiles": "CC[N]C", "spin": "doublet", "⟨S²⟩_in_ωB97M-V": 0.754}], "run_times": ["search over shapes, conformers and spins, with the learned potential OrbMol-v2, 3 runs (12 to 37 atoms): 22 to 463 s each on 4 vCPUs (AMD EPYC, Intel Xeon).", "PBE0-D3(BJ) relaxations and vibrations, in the DFT code, 2 runs (25 to 37 atoms): 1,052 to 1,210 s each on 16 vCPUs (Intel Xeon).", "single points in four functionals, with PBE0's charges and bond orders, in the DFT code, 2 runs (25 to 37 atoms): 497 to 595 s each on 16 vCPUs (AMD EPYC).", "PBE0-D3(BJ) relaxations and vibrations, in the DFT code (12 atoms): 32 s on 4 vCPUs (AMD EPYC).", "single points in four functionals, with PBE0's charges and bond orders, in the DFT code (12 atoms): 47 s on 4 vCPUs (AMD EPYC).", "PBE0 single points without and with spin–orbit coupling, in the DFT code (37 atoms): 43 s on 16 vCPUs (Intel Xeon).", "CCSD(T) in a triple-zeta basis, and MP2 in a quadruple-zeta one, in the DFT code, 2 runs (25 to 37 atoms): 92 to 121 s each on one H200.", "PBE0 single points without and with spin–orbit coupling, in the DFT code (25 atoms): 224 s on 8 vCPUs (AMD EPYC).", "PBE0 single points without and with spin–orbit coupling, in the DFT code (12 atoms): 33 s on 4 vCPUs (AMD EPYC).", "CCSD(T) in a triple-zeta basis, and MP2 in a quadruple-zeta one, in the DFT code (12 atoms): 94 s on 8 vCPUs (AMD EPYC).", "PBE0-D3(BJ) single points of the two unrelaxed fragments, in the DFT code (25 atoms): 28 s on 16 vCPUs (AMD EPYC)."]}